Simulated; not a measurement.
{"formula": "TlCuScBr6", "space_group": "C2", "property": "refractive index and optical absorption", "method": {"name": "r²SCAN+rVV10 by independent particles, moved to HSE06's gap, without excitons, local fields, phonons or spin–orbit coupling", "program": "dft", "known_error": "We have no test on magnets, and in our tests on 54 other crystals with direct gaps over 1.2 eV, it missed the refractive index measured below the gap by 3% on average."}, "notes": ["The onsets share the error of HSE06's gap. In our tests on 44 magnetic insulators of 3d metals, HSE06 missed the measured gap, mostly an edge of absorption, by 0.7 eV on average, and was usually too wide.", "The remaining notes are on the crystal's structure and ground state.", "r²SCAN binds monovalent Cu in halides too weakly against divalent Cu and the metal, by 0.3 to 0.5 eV for each Cu atom in our tests against measurement. So it makes the real CuCl, CuBr and CuI unstable, and halides with less Cu too stable.", "Without a U, the gap in r²SCAN+rVV10 of a compound with moments on an open d shell can be several times too narrow.", "r²SCAN+rVV10 can choose the wrong magnetic order, or give one to a crystal that really has none."], "caution": "Some of these results are doubtful; see the notes after them.", "values": {"refractive_index_at_long_wavelengths": 2.29, "electronic_permittivity": 5.22, "refractive_index_at_589_nm": 1.9, "refractive_index_at_589_nm_by_polarisation": {"at 22° from c": 1.7, "along b": 1.89, "at 20° from a": 2.1}, "birefringence_at_long_wavelengths": 0.214, "birefringence_at_589_nm": 0.399, "abbe_number": null, "onset_of_direct_absorption_at_1_per_μm_eV": 1.41, "onset_above_band_gap_eV": 0.02, "onset_of_direct_absorption_at_10_per_μm_eV": 1.48, "direct_absorption_at_589_nm_per_μm": 5.2, "efficiency_of_an_ideal_solar_cell_0.5_μm_thick_by_direct_absorption_percent": 32.5}, "structure": {"cell": {"a": 6.643, "b": 12.031, "c": 6.94, "beta": 92.67}, "sites": [["Tl", "2a", 0, 0, 0], ["Cu", "2b", 0, 0.673, 0.5], ["Sc", "2b", 0, 0.3378, 0.5], ["Br", "4c", 0.1307, 0.4958, 0.2831], ["Br", "4c", 0.1832, 0.8047, 0.2641], ["Br", "4c", 0.1955, 0.1819, 0.2973]], "relaxed_in": "r²SCAN+rVV10", "starting_structure": "a calculated one from the Alexandria database"}, "ground_state": {"method": "r²SCAN+rVV10", "program": "dft", "energy_above_hull_meV_per_atom": 59, "magnetic_order": "antiferromagnetic"}, "notes_on_the_results": {"notes": ["Every transition is moved up by 0.96 eV, which makes the least direct gap 1.41 eV, as in HSE06. The band gap in HSE06 is 1.39 eV, and without phonons nothing is absorbed between the two.", "The transition across r²SCAN+rVV10's least direct gap is weak: its Kane energy 2|p|²/m is 0.16 eV, as a mean over polarisations. No transition at that point up to 3.0 eV higher has a mean Kane energy of 1 eV. But absorption is strong just above that gap, so the transition across the least direct gap doesn't describe the edge.", "The polarisations' onsets lie close together: their spread, from where one reaches 1 per μm to where all do, is 0.03 eV.", "Up to 8 eV, the mean ε₂, smoothed by 0.1 eV, has peaks of 4.9 at 1.6 eV, 1.9 at 2.5 eV, 3.8 at 4.9 eV and 5.0 at 6.9 eV.", "Light of 589 nm lies above the direct gap, so the index there is the real part of a complex one, which we haven't tested and which can change fast with the wavelength. The mean index rises by 0.2455 from 656 to 486 nm, for an Abbe number of 3.8, which doesn't count, since the crystal absorbs at or near those wavelengths.", "Sunlight (AM1.5G) offers 33.2 mA/cm² above the band gap of 1.39 eV, of which a film 500 nm thick on a mirror, with no reflection at its front, absorbs 32.3. With only the radiative loss of a perfect absorber with that gap, a film's efficiency would be 32.5%. That is as uncertain as the absorption near the edge.", "The shift exceeds the gap that it corrects, so the strength of the absorption near the edge is uncertain. Where that absorption is strong, the index is uncertain too, even at long wavelengths. In a magnet one shift for all transitions is crude, and those within an ion's own shell, which colour many such crystals, are missing. If p, d or f levels of Tl form a band edge, spin–orbit coupling mixes them, which can brighten a weak or forbidden transition, though not one that parity forbids.", "The remaining notes are on the crystal's structure and ground state.", "The crystal's relaxation began in space group P312 with 9 atoms in the primitive cell, and didn't keep that symmetry.", "Against the structure on which the magnetic orders were first compared, the lowest one's relaxation strains the crystal by up to 3.4% and shifts atoms by up to 0.13 Å."]}, "run_times": {"this_property": ["HSE06 single point with band energies (18 atoms, 18 k-points, bands at 8 k-points, spin-polarised): 74 s on 32 vCPUs (Intel Xeon).", "r²SCAN+rVV10 single point with independent-particle optics (18 atoms, 224 k-points, 192 bands, k·p interpolation between the k-points, spin-polarised): 5.9 min on 16 vCPUs (Intel Xeon).", "r²SCAN+rVV10 single point with independent-particle optics (18 atoms, 224 k-points, 1 k-point for the optics, 34 empty bands, spin-polarised): 2.5 min on 16 vCPUs (Intel Xeon).", "Together these used 2.9 vCPU-hours."]}}